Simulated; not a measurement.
{"formula": "Cu3ZrSe4", "space_group": "Amm2", "property": "plasma frequency and Fermi velocity", "method": {"name": "r²SCAN", "program": "The DFT code and BoltzTraP2 26.3.1", "known_error": "In our tests on 28 metals, its plasma frequencies missed the measured ones by 13% in the median and were mostly too high, most of all in the magnets Fe and FeSn, at 1.7 and 2.6 times the measured."}, "notes": ["BoltzTraP2 interpolated the bands from 204 irreducible k-points. The sums over the Fermi surface are at 300 K, without spin–orbit coupling. The plasma frequency is Drude's, unscreened. All electrons are taken to have one mean free path λ, which isn't calculated. Correlations that make electrons heavier are left out."], "values": {"plasma_frequency_eV": 2.64, "rms_fermi_velocity_1e5_m_per_s": 3.4, "resistivity_times_mean_free_path_1e-16_ohm_m2": 25.1, "lowest_plasma_frequency_eV": 2.5, "highest_plasma_frequency_eV": 2.86, "resistivity_times_mean_free_path_along_best_axis_1e-16_ohm_m2": 21.3, "resistivity_times_mean_free_path_along_worst_axis_1e-16_ohm_m2": 27.6}, "structure": {"cell": {"a": 3.927, "b": 8.828, "c": 9.599}, "sites": [["Cu", "2a", 0, 0, 0], ["Cu", "4e", 0.5, 0.2161, 0.2985], ["Zr", "2a", 0, 0, 0.6564], ["Se", "2b", 0.5, 0, 0.4603], ["Se", "2b", 0.5, 0, 0.8641], ["Se", "4d", 0, 0.2028, 0.1614]], "relaxed_in": "r²SCAN", "starting_structure": "a calculated one from the Alexandria database"}, "ground_state": {"method": "r²SCAN", "program": "dft", "energy_above_hull_meV_per_atom": 80, "magnetic_order": "none"}, "notes_on_the_results": {"notes": ["The plasma frequency is 2.86 eV along a, 2.56 along b and 2.50 along c, with a root mean square of 2.64. On their own k-mesh, these sums have 0.48 states per eV and atom at the Fermi level.", "The resistivity times λ is 21.3 × 10⁻¹⁶ Ω m² along a, 27.5 along b and 27.6 along c, with a harmonic mean of 25.1."]}, "run_times": {"this_property": ["r²SCAN single point with band energies (8 atoms, 252 k-points, bands at 80 k-points): 44 s on 4 vCPUs (Intel Xeon).", "r²SCAN single point with band energies, 2 runs (8 atoms, 252 k-points): 26 s (bands at 320 k-points) and 31 s (bands at 204 k-points) on 16 vCPUs (Intel Xeon).", "BoltzTraP2, band interpolation and Boltzmann transport, 2 runs (8 atoms, 5 bands): 3 s (80 irreducible k-points) and 4 s (204 irreducible k-points) on 4 vCPUs (AMD EPYC).", "Together these used 19 vCPU-minutes."]}}